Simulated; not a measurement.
{"formula": "CaCuSF", "space_group": "P4/nmm", "property": "point defect", "of": {"defect": "Cl on S's site"}, "method": {"name": "HSE06 supercell at one k-point, with the atoms held where r²SCAN left them after a search in PBEsol, and corrected for its size", "program": "VASP 6.6.1, with our DFT code for the band gap and the permittivities, and pydefect 0.10.1 for the correction"}, "notes": ["Charges from +1 to −1 were calculated, in a supercell of 64 atoms whose images lie 10.7 Å apart. There, at one mean-value k-point, away from Γ, VASP relaxed eleven defect structures with PBEsol, and then, with r²SCAN, the best at each charge that the defect held. A relaxation stops, often at its first step in the second functional, once it is predicted to gain under 4 meV more in the first or 8 meV in the second, and that gain is counted. One that runs out of steps may have up to 50 meV left. The size correction (after Kumagai and Oba) uses a static permittivity of 12.2 to 14.8 by axis.", "Only the nearest neighbours are listed, so longer bonds may be left out.", "The remaining notes are on the crystal's structure and ground state.", "r²SCAN puts Cu's and Ag's filled d levels too high, so such a compound's gap is typically 0.6 to 1.1 eV too narrow, and can close."], "caution": "Some of these results are doubtful; see the notes after them.", "values": {"host_band_gap_eV": 2.9, "stable_charges": null, "transition_levels": [{"charges": "+1/-1", "above_valence_band_eV": null, "below_conduction_band_eV": null}]}, "structure": {"origin_choice": 2, "cell": {"a": 3.784, "c": 8.382}, "sites": [["Ca", "2c", 0.25, 0.25, 0.3402], ["Cu", "2a", 0.75, 0.25, 0], ["S", "2c", 0.25, 0.25, 0.8247], ["F", "2b", 0.75, 0.25, 0.5]], "relaxed_in": "r²SCAN", "starting_structure": "a calculated one, made by putting other elements into a structure from the Materials Project or the Crystallography Open Database and relaxing it with the learned potential PET-OMat"}, "ground_state": {"method": "r²SCAN", "program": "our DFT code", "energy_above_hull_meV_per_atom": 3, "magnetic_order": "none"}, "notes_on_the_results": {"notes": ["VASP then ran HSE06 on two of the defect's structures and on the perfect cell, with the atoms held. Those are the states that were stable in r²SCAN or might become so, and the hybrid hasn't tested any other charge. The valence-band top is the perfect cell's highest level, moved by r²SCAN's step from its k-point to the true top, and the gap of 2.9 eV is HSE06's by our DFT code.", "As the Fermi level rises through the gap, the defect's charge seems to go from +1 to −1. (+1/−1) isn't settled: at a charge of 0, the search for a trapped electron found only one that has at most a quarter of its orbital on any one atom, and whose depth this method can't give. Whatever that state's energy, the charges +1 and −1 cross 2.21 eV above the valence-band top and 0.68 eV below the conduction-band bottom, so the donor level is at least that deep. The charge of −1 may not be stable at all, since the state at a charge of 0 may lie lower.", "Counting from the valence-band top, the study from r²SCAN's energies, in the same gap, has (+1/−1) unsettled at 2.20 eV.", "At a charge of +1, it has 4 Cu at 2.80 to 2.84 Å, 4 Ca at 3.00 Å and 4 F at 3.20 Å, where S had 4 Cu at 2.40 Å, 4 Ca at 3.01 Å and 4 F at 3.31 Å. At a charge of −1, it has 5 Ca at 2.73 to 3.18 Å, 4 F at 2.78 Å and 4 Cu at 3.05 to 3.10 Å, where S had 4 Cu at 2.40 Å and 4 Ca at 3.01 Å, and lies 0.9 Å off the site.", "HSE06 often makes so wide a gap too narrow, by a few tenths of an eV or, in the widest, by over 2 eV, so levels may lie further from one edge or both than is given, and one just inside the true gap may be missed."], "on_the_method": {"known_error": "Twenty donors' levels were 0.13 eV from measured ones on average, but the eight deeper than 0.1 eV were 0.3 off and the worst 1.2."}}, "run_times": {"this_property": ["Our DFT code, r²SCAN single point (8 atoms, 72 k-points): 7 s on 4 vCPUs (AMD EPYC).", "Our DFT code, HSE06 single point (8 atoms, 72 k-points): 14 s on 16 vCPUs (AMD EPYC).", "Our DFT code, r²SCAN single point with band energies (8 atoms, 144 k-points, bands at 4 k-points): 9 s on 4 vCPUs (AMD EPYC).", "Our DFT code, r²SCAN DFPT Γ-point phonons, permittivity and Born charges with their ground state (8 atoms, 128 k-points, further k-points of its own for the field's response): 27 s on 16 vCPUs (AMD EPYC).", "pydefect, finite-size charge corrections, 16 runs: 1 to 3 s each on 4 vCPUs (AMD EPYC), summing to 32 s.", "Its runs, timed or not, include those on the perfect crystal, and the semilocal search for the defect's structures."]}}